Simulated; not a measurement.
{"formula": "Tl(BF4)F", "space_group": "P-1", "property": "band gap", "method": {"name": "HSE06, without phonons or spin–orbit coupling, but for the values that name the coupling", "program": "dft"}, "notes": ["The change that spin–orbit coupling makes to the gap is from HSE06 made self-consistent with it.", "Coordinates of k are in the reciprocal axes of the conventional cell."], "structure": {"cell": {"a": 4.94, "b": 6.942, "c": 7.329, "alpha": 60.1, "beta": 81.6, "gamma": 83.99}, "sites": [["Tl", "1a", 0, 0, 0], ["Tl", "1h", 0.5, 0.5, 0.5], ["B", "2i", 0.0565, 0.3274, 0.3004], ["F", "2i", 0.142, 0.5321, 0.1409], ["F", "2i", 0.2362, 0.6745, 0.6719], ["F", "2i", 0.1317, 0.3022, 0.4964], ["F", "2i", 0.1631, 0.1542, 0.2724], ["F", "2i", 0.5105, 0.2234, 0.7778]], "relaxed_in": "r²SCAN", "starting_structure": "a calculated one from the Alexandria database"}, "values": {"band_gap_eV": 4.01, "gap_type": "indirect", "valence_top_at": "zone-boundary point k = (0.5, 0.5, 0)", "conduction_bottom_at": "zone-boundary point k = (0.5, 0, 0)", "least_direct_gap_eV": 4.09, "least_direct_gap_at": "zone-boundary point k = (0.5, 0.5, 0.5)", "band_gap_with_spin_orbit_eV": 4.02, "least_direct_gap_with_spin_orbit_eV": 4.1}, "ground_state": {"method": "r²SCAN", "program": "dft", "energy_above_hull_meV_per_atom": 24, "band_gap_eV": 3.17, "band_gap_with_spin_orbit_eV": 3.17, "magnetic_order": "none"}, "notes_on_the_results": {"on_the_method": {"known_error": "In our tests on ten ionic halides to which it gave 4 to 6 eV, HSE06 was 1.1 to 2.6 eV narrower than the measured band gap."}}, "run_times": {"this_property": ["HSE06 single point with band energies, 2 runs (14 atoms): 20 s (24 k-points, bands at 2 k-points) and 26 s (36 k-points, bands at 7 k-points) on 16 vCPUs (Intel Xeon).", "HSE06+SOC single point with band energies (14 atoms, 24 k-points, bands at 2 k-points): 2.1 min on 16 vCPUs (Intel Xeon).", "Together these used 47 vCPU-minutes."]}}